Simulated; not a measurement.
{"formula": "LaTaO4", "space_group": "P2_1/c", "property": "Seebeck coefficient against doping and temperature", "of": {"carriers": "holes"}, "method": {"name": "Boltzmann equation at a constant relaxation time, on r²SCAN's bands with spin–orbit coupling", "program": "The DFT code and BoltzTraP2 26.3.1"}, "notes": ["BoltzTraP2 interpolated the bands from 224 k-points that symmetry leaves distinct, and misses further points near the edges by about 2 meV.", "Each mass is that of one parabolic band with as many holes and the same conductivity or Seebeck coefficient.", "The values without an axis are for grains of all orientations side by side. In so low a symmetry the axes are the conductivity's principal ones, which are found anew at each doping and temperature.", "While one sign of carrier conducts, the coefficient depends on how the relaxation time changes with energy, and not on its length. The second set of values has scattering in proportion to the density of states, which in doped crystals missed measurements by more, nearly always falling short, and sometimes had the wrong sign.", "Doping only moves the Fermi level in the static crystal's bands, which is crude at 10²¹ per cm³. Phonon drag and polarons are left out, and whether the crystal can be so doped or so heated isn't calculated.", "The remaining notes are on the crystal's structure and ground state.", "In a wide-gap oxide of Ti, V, Nb, Ta, Mo or W, the gap in r²SCAN is typically 0 to 15% below the measured edge of absorption, by our tests."], "caution": "Some of these results are doubtful; see the notes after them.", "values": {"net_doping_per_cm3": [1e+18, 1e+19, 1e+20, 1e+21], "seebeck_coefficient_microvolt_per_K": {"300 K": [691, 494, 302, 145], "600 K": [808, 610, 412, 223], "900 K": [854, 656, 458, 262]}, "seebeck_coefficient_with_scattering_by_density_of_states_microvolt_per_K": {"300 K": [595, 397, 204, 41], "600 K": [720, 521, 324, 140], "900 K": [786, 588, 390, 199]}, "seebeck_coefficient_by_axis_microvolt_per_K": {"best conducting": {"300 K": [684, 486, 294, 143], "600 K": [830, 632, 436, 249], "900 K": [875, 677, 478, 281]}, "second": {"300 K": [674, 476, 284, 126], "600 K": [800, 601, 403, 206], "900 K": [839, 641, 443, 247]}, "third": {"300 K": [726, 528, 337, 169], "600 K": [787, 589, 392, 202], "900 K": [838, 639, 441, 246]}}, "conductivity_over_relaxation_time_1e18_per_ohm_m_s": {"300 K": [0.0077, 0.077, 0.73, 5.4], "600 K": [0.0041, 0.041, 0.41, 3.7], "900 K": [0.003, 0.03, 0.3, 2.8]}, "conductivity_over_relaxation_time_by_axis_1e18_per_ohm_m_s": {"best conducting": {"300 K": [0.009, 0.089, 0.85, 6.3], "600 K": [0.0048, 0.048, 0.48, 4.5], "900 K": [0.0039, 0.039, 0.39, 3.8]}, "second": {"300 K": [0.0081, 0.08, 0.76, 5.1], "600 K": [0.0039, 0.039, 0.38, 3.3], "900 K": [0.0026, 0.026, 0.26, 2.4]}, "third": {"300 K": [0.006, 0.06, 0.59, 4.9], "600 K": [0.0037, 0.037, 0.36, 3.1], "900 K": [0.0024, 0.024, 0.24, 2.2]}}, "fermi_level_below_the_valence_band_top_eV": {"300 K": [-0.14, -0.08, -0.02, 0.05], "600 K": [-0.37, -0.25, -0.13, 0.0], "900 K": [-0.61, -0.43, -0.26, -0.07]}, "conductivity_mass_in_electron_masses": {"300 K": [3.7, 3.7, 3.8, 5.2], "600 K": [6.8, 6.8, 6.9, 7.7], "900 K": [9.5, 9.5, 9.5, 10]}, "seebeck_mass_in_electron_masses": {"300 K": [4.6, 4.6, 4.8, 5.8], "600 K": [5.7, 5.7, 5.7, 5.8], "900 K": [5.5, 5.5, 5.5, 5.4]}, "highest_power_factor_over_relaxation_time_1e10_W_per_m_K2_s": {"300 K": 11, "600 K": 18, "900 K": 19}, "doping_at_that_power_factor_per_cm3": {"300 K": 1e+21, "600 K": 1e+21, "900 K": 1e+21}, "seebeck_coefficient_at_that_power_factor_microvolt_per_K": {"300 K": 145, "600 K": 223, "900 K": 262}, "gap_of_these_bands_eV": 3.93}, "structure": {"cell": {"a": 7.67, "b": 5.576, "c": 7.822, "beta": 101.4}, "sites": [["La", "4e", 0.1552, 0.2275, 0.4027], ["Ta", "4e", 0.3329, 0.7344, 0.197], ["O", "4e", 0.1183, 0.5171, 0.1686], ["O", "4e", 0.1649, -0.01, 0.1368], ["O", "4e", 0.332, 0.6662, 0.9479], ["O", "4e", 0.4474, 0.083, 0.7894]], "relaxed_in": "r²SCAN", "starting_structure": "a measured one from the Crystallography Open Database"}, "ground_state": {"method": "r²SCAN", "program": "dft", "energy_above_hull_meV_per_atom": 0, "magnetic_order": "none"}, "notes_on_the_results": {"notes": ["The bands have a gap of 3.93 eV, against a gap of 3.98 eV without spin–orbit coupling. r²SCAN puts empty f bands too low and filled ones too high, so these results would be unreliable if the narrow f bands of La lay near a band edge, which this calculation doesn't tell.", "Within 0.3 eV of their top, the valence bands have maxima at a point near k = (0.33, 0, −0.4) (2 valleys), at the zone-boundary point k = (0, 0.5, 0) (one valley, 0.10 eV lower), at the zone-boundary point k = (0, 0.5, 0.5) (one valley, 0.15 eV lower), at the zone-boundary point k = (0, 0.5, 0.5) (one valley, 0.19 eV lower) and further off at other points. Here k is in the reciprocal axes of the conventional cell. Valleys with a barrier of under 15 meV between them count as one.", "The highest power factor is sought among the dopings of 10¹⁷ to 10²¹ per cm³ that give the coefficient the carriers' own sign, and leave the Fermi level within 0.5 eV of the gap. At 300, 600 and 900 K it is still rising at one of those limits."], "on_the_method": {"known_error": "In our only tests with gaps over 1 eV in r²SCAN, on three oxides and TiCoSb, whose gaps reach 2.2 eV, it fell short of all 14 measured coefficients, typically by a third."}}, "run_times": {"this_property": ["r²SCAN+SOC single point with band energies, 4 runs (24 atoms, 32 k-points): from 25 s (bands at 15 k-points) to 79 s (bands at 105 k-points) on 16 vCPUs (AMD EPYC), summing to 3.6 min.", "BoltzTraP2, band interpolation and Boltzmann transport (24 atoms, 24 bands, 224 irreducible k-points): 6 s on 4 vCPUs (Intel Xeon).", "BoltzTraP2, band interpolation and search for valleys (24 atoms, 24 bands, 224 irreducible k-points): 3 s on 4 vCPUs (Intel Xeon).", "Together these used 58 vCPU-minutes."]}}